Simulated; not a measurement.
{"formula": "Au8In2Sn", "space_group": "Immm", "property": "Mössbauer parameters", "of": {"nucleus": "119Sn"}, "method": {"name": "r²SCAN", "program": "dft", "known_error": "In our tests its isomer shifts missed 27 measured ones by 0.12 mm/s on average, and its splittings were typically a quarter off, and too large for tin(II)."}, "notes": ["The parameters are for atoms at rest. Velocities are for the γ ray of 23.87 keV. The splitting has the sign of eQVzz, for the excited level's tabulated quadrupole moment Q of −132 mb (Stone, IAEA, INDC(NDS)-0833, 2021).", "The isomer shift is against CaSnO₃ or SnO₂, from the density at the nucleus by a straight line that is fitted to the measured shifts of 27 sites. How well it ranks similar crystals hasn't been tested.", "Spin–orbit coupling is left out, which can move the gradients at and beside Au, In and Sn. In our tests it moved some heavy elements' by next to nothing, and Bi's in Bi₂Se₃ by over half."], "values": {"sites": {"Sn": {"isomer_shift_mm_per_s": 2.1, "quadrupole_splitting_mm_per_s": -0.46, "Vzz_1e21_V_per_m2": 5.51, "asymmetry": 0.29, "Vzz_axis": "along b"}}}, "structure": {"cell": {"a": 4.083, "b": 8.842, "c": 11.917}, "sites": [["Au", "4g", 0, 0.2499, 0], ["Au", "4i", 0, 0, 0.174], ["Au", "8l", 0, 0.2367, 0.335], ["In", "4j", 0.5, 0, 0.3544], ["Sn", "2b", 0, 0.5, 0.5]], "relaxed_in": "r²SCAN", "starting_structure": "a calculated one from the Alexandria database"}, "ground_state": {"method": "r²SCAN", "program": "dft", "energy_above_hull_meV_per_atom": 36, "magnetic_order": "none"}, "notes_on_the_results": {"notes": ["At Sn, a coarser mesh of k-points changes the quadrupole splitting by 0.03 mm/s.", "By Löwdin's projections, Sn's valence shell holds 1.67 s and 2.98 p electrons, of which the p orbital along the axis of Vzz holds 0.99 electrons, and the two across it 0.99 each on average. These counts move charge from anions to cations, so they compare only between sites with like neighbours, and to about 0.03 electron. In our tests an imbalance of under 0.2 electron followed the gradient poorly. In a few test crystals an s electron was worth about +3.6 mm/s of shift, and a p electron −0.4.", "The remaining notes are on the crystal's structure and ground state.", "The crystal's relaxation began in space group C2/m with 11 atoms in the primitive cell, and ended within 0.03 Å of the higher symmetry of space group Immm."]}, "run_times": {"this_property": ["r²SCAN single point with electric field gradients, 2 runs (11 atoms): 18 s (432 k-points) and 32 s (864 k-points) on 16 vCPUs (AMD EPYC).", "r²SCAN single point (11 atoms, 384 k-points): 21 s on 16 vCPUs (AMD EPYC).", "Together these used 19 vCPU-minutes."]}}